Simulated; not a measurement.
{"molecule": "FeBr(CO)2", "what": "How bromodicarbonyliron ionises, takes up an electron and breaks into ions, in the gas", "formula": "C2BrFeO2", "ligands": {"CO": "carbonyl"}, "about": "Each species is calculated as one molecule in vacuum, in its lowest form found. Molecules are chosen to fill series, and some have never been made.", "series": ["The ions of MBr(CO)2, in the gas", "The ions of Fe(CO)2X, in the gas", "The ions of FeBrₙ(CO)2, in the gas", "The ions of FeBr(CO)ₙ, in the gas", "Ions by the loss of Br from MBr(CO)2, in the gas", "Ions by the loss of X from Fe(CO)2X, in the gas", "Ions by the loss of Br from FeBr(CO)ₙ, in the gas", "Ions by the loss of CO from MBr(CO)2, in the gas", "Ions by the loss of CO from Fe(CO)2X, in the gas", "Ions by the loss of CO from FeBrₙ(CO)2, in the gas", "Ions by the loss of CO from FeBr(CO)ₙ, in the gas"], "method": {"program": "PySCF 2.15.1, with density fitting. Our own code converges most of its orbitals, by direct minimisation, moves the atoms, and does some of its sums in a faster order.", "structures": "Relaxed in ωB97X-D3(BJ) and def2-TZVP (def2-SVP on C and H past 12 atoms), with core potentials beyond Kr, and with diffuse s and p functions for an anion. Differences of its forces gave the harmonic vibrations. Hirshfeld's charges and spins rest on spherical, spin-restricted Hartree–Fock atoms in their ground configurations, with fractional fillings.", "search": "A neutral's shapes, conformers and spins were searched with the learned potential OrbMol-v2, and then with DFT. Each ion was relaxed in its likely spins, first in def2-SVP, from the neutral's structure, from forms that the potential proposed and, with up to 8 atoms, from stretched and bent ones. It's the lowest form that any start reached, even if its bonds changed. Other isomers weren't searched for, and may lie lower.", "energies": "Differences of single points on those structures, with all electrons and scalar relativity (X2C), in x2c-TZVPPall with diffuse s, p and d functions (on H, x2c-TZVPall with a diffuse s). Each electronic state is the lowest found in ωB97X-D3(BJ), and the other methods start from it. Open shells are unrestricted, and so is a singlet where that was found to lower it. The main method is ωB97M-V, whose VV10 term is added after convergence, and B2GP-PLYP is a double hybrid. Each species has the spin that is lowest in ωB97M-V, unless all three other functionals put another lower. PBE0, and r²SCAN more so, tend to spread a hole or an extra electron too widely, which makes such ions too stable. An anion counts only if it holds its electron, in ωB97M-V and at its own structure, since the energy of one that doesn't depends on the basis.", "CCSD(T)": "On BHandHLYP's determinant of the same state, in x2c-QZVPPall with diffuse s to f functions (on H, x2c-TZVPPall with diffuse s and p). The empty orbitals are cut to the natural ones with fillings over about 10⁻⁴, and MP2 adds the rest. The valence is correlated, with the outer core of groups 1 to 12 and the filled d shell of groups 13 and 14. It isn't extrapolated to a complete basis.", "shared_terms": "Every method's value includes the same spin–orbit shift, from two-component X2C with Boettger's screening, in a split-valence basis, with 30% exact and 70% non-collinear Slater exchange, whose spin part is scaled where a transition metal's spin would otherwise change. In tests that scaling itself lowered a state by up to 0.14 eV (2% of an ionisation energy), and which states had it isn't recorded. The shift can also miss much of a degenerate level's lowering, which matters most in small radicals of heavy metals. Adiabatic values and thresholds are for 0 K, with the same unscaled zero-point energies. Vertical ones have none. An affinity is positive where the anion lies below the neutral.", "neutrals_whose_search_was_refined_in_PBE0-D3(BJ)_in_dft": ["Fe(CO)2", "CO"]}, "checks_against_measurements": ["On 24 measured vertical ionisation energies of transition metals' compounds (d⁰ and d¹⁰ halides and oxides, metallocenes and two carbonyls), ωB97M-V is off by a mean of 0.22 eV (2.3%), which passes the limit of 5% that was set beforehand, as do its trends. It had no case like this one, so this counts as unchecked.", "On 23 measured adiabatic ionisation energies of transition metals' compounds (small oxides, carbonyls, Cp compounds and three monofluorides), ωB97M-V is off by a mean of 0.22 eV (2.9%), which passes the limit of 5% that was set beforehand, as do its trends. It had no case like this one, so this counts as unchecked.", "On 36 measured adiabatic electron affinities of transition metals' compounds (mostly oxides and carbonyls, with only two halides), ωB97M-V is off by a mean of 0.20 eV (9.8%), which passes the limit of 12% that was set beforehand, as do its trends. It had no case like this one, so this counts as unchecked.", "On 14 measured vertical detachment energies (two thirds of them of metal halides' closed-shell anions), ωB97M-V is off by a mean of 0.13 eV (2.7%), but that is too few to judge. It gave no value for 1 more. Its mean signed error is -2.0%, and its largest is 0.22 eV. Its differences between related molecules are 17% off, and 5 of the 5 that are clearly not zero have the right sign. The other methods' mean errors are PBE0-D3(BJ) 11.1% on 14, r²SCAN-D4 15.0% on 14, B2GP-PLYP-D3(BJ) 5.4% on 14, CCSD(T) 1.2% on 14.", "On 16 measured thresholds of dissociative ionisation (of halomethanes, three hydrides and three carbonyls), ωB97M-V is off by a mean of 0.25 eV (2.1%), which passes the limit of 3% that was set beforehand, as do its trends. It had no case like this one, so this counts as unchecked.", "Vertical affinities and the other thresholds have no check of their own."], "check_of_the_search": "120 of these molecules, of up to 25 atoms, were drawn at random and calculated again from other starts, with twice the search. Of 63 main-group ones, 59 kept their ionisation energies and adiabatic affinity within 0.05 eV (about 0.5% of an ionisation energy), and in 1 a value changed by over 0.2 eV or only one search found the ion. Of 57 with a transition metal, 54 kept their ionisation energies and adiabatic affinity within 0.05 eV (about 0.5% of an ionisation energy), and in none a value changed by over 0.2 eV or only one search found the ion.", "check_in_a_second_code": "Psi4 1.11 repeated ωB97M-V's single points for 56 small molecules drawn at random, from its own first guess and with no search for the electronic state. Of 99 adiabatic ionisation energies and affinities, 88 agree within 0.02 eV (about 0.2% of an ionisation energy, or 1% of an affinity), and 9 differ by over 0.1 eV. In 8 of those Psi4's total energies are the higher, as they would be if it stopped in a higher state. The median difference is 0.3 meV. ", "doubts": ["Some of these results are doubtful; see the notes after them."], "ionisation": {"vertical_ionisation_energy": {"eV": {"ωB97M-V": 8.2, "PBE0-D3(BJ)": 8.25, "r²SCAN-D4": 8.42, "B2GP-PLYP-D3(BJ)": 8.19, "CCSD(T)": 8.08}, "agreement": "They agree on its sign, and span 0.34 eV (4% of ωB97M-V's).", "of_which_eV": {"spin–orbit": 0.0}}, "adiabatic_ionisation_energy": {"eV": {"ωB97M-V": 7.72, "PBE0-D3(BJ)": 7.86, "r²SCAN-D4": 8.21, "B2GP-PLYP-D3(BJ)": 7.76, "CCSD(T)": 7.71}, "agreement": "They agree on its sign, and span 0.50 eV (6% of ωB97M-V's).", "of_which_eV": {"zero-point": 0.01, "spin–orbit": 0.0}}, "the_ion's_relaxation_from_the_neutral's_structure_in_ωB97M-V_eV": -0.49, "the_orbital_that_is_emptied_in_ωB97M-V": {"percent_on": {"Fe 3d": 62, "C 2p": 16, "O 2p": 10, "Br 4p": 6}, "rms_radius_Å": 1.6, "without_that_electron_it_is_a": "quintet"}}, "attachment": {"vertical_electron_affinity": {"eV": {"ωB97M-V": 1.43, "PBE0-D3(BJ)": 1.63, "r²SCAN-D4": 1.97, "B2GP-PLYP-D3(BJ)": 1.51, "CCSD(T)": 1.6}, "agreement": "They agree on its sign, and span 0.54 eV (38% of ωB97M-V's).", "of_which_eV": {"spin–orbit": 0.0}}, "adiabatic_electron_affinity": {"eV": {"ωB97M-V": 1.86, "PBE0-D3(BJ)": 2.1, "r²SCAN-D4": 2.57, "B2GP-PLYP-D3(BJ)": 1.96, "CCSD(T)": 2.27}, "agreement": "They agree on its sign, and span 0.71 eV (38% of ωB97M-V's).", "of_which_eV": {"zero-point": -0.01, "spin–orbit": 0.0}}, "anion's_vertical_detachment_energy": {"eV": {"ωB97M-V": 2.43, "PBE0-D3(BJ)": 2.57, "r²SCAN-D4": 2.88, "B2GP-PLYP-D3(BJ)": 2.44, "CCSD(T)": 2.63}, "agreement": "They agree on its sign, and span 0.45 eV (19% of ωB97M-V's).", "of_which_eV": {"spin–orbit": 0.0}}, "the_ion's_relaxation_from_the_neutral's_structure_in_ωB97M-V_eV": -0.44, "the_extra_electron's_orbital_in_the_relaxed_anion_in_ωB97M-V": {"percent_on": {"Fe 3d": 46, "C 2p": 32, "O 2p": 18, "beyond the free atoms' filled and partly filled shells": 4}, "rms_radius_Å": 1.7, "without_that_electron_it_is_a": "quartet"}}, "breaking": {"a_threshold_is": "The least energy that an electron has to bring, for two parts at rest in their lowest forms. An ion can appear later than that, since no barrier or rate of breaking is calculated, and attachment happens only at the molecule's resonances, which aren't calculated either. A negative threshold means that the step gives out energy. To break a bond into neutrals or an ion pair, an electron usually has to excite the molecule first, which can take several eV more than the energy given. Only the breaks that are listed were calculated, and another, such as one within a ligand or the loss of H2 or HX, may need less.", "breaks": [{"parts": [{"species": "Fe(CO)2", "name": "dicarbonyliron", "spins": {"Fe(CO)2": "triplet", "Fe(CO)2⁺": "quartet", "Fe(CO)2⁻": "doublet"}, "in_ωB97M-V_eV": {"adiabatic ionisation energy": 6.28, "adiabatic electron affinity": 0.87}}, {"species": "Br", "name": "bromine atom", "spins": {"Br": "doublet", "Br⁺": "triplet", "Br⁻": "singlet"}, "in_ωB97M-V_eV": {"adiabatic ionisation energy": 11.71, "adiabatic electron affinity": 3.23}}], "thresholds": [{"bond dissociation energy at 0 K": "FeBr(CO)2 → Fe(CO)2 + Br", "eV": {"ωB97M-V": 3.66, "PBE0-D3(BJ)": 3.7, "r²SCAN-D4": 3.84, "B2GP-PLYP-D3(BJ)": 2.96, "CCSD(T)": 3.44}, "agreement": "They agree on its sign, and span 0.88 eV (24% of ωB97M-V's).", "of_which_eV": {"zero-point": -0.01, "spin–orbit": -0.15}}, {"dissociative ionisation": "e⁻ + FeBr(CO)2 → Fe(CO)2⁺ + Br + 2 e⁻", "eV": {"ωB97M-V": 9.94, "PBE0-D3(BJ)": 10.1, "r²SCAN-D4": 10.48, "B2GP-PLYP-D3(BJ)": 9.79, "CCSD(T)": 10.09}, "agreement": "They agree on its sign, and span 0.69 eV (7% of ωB97M-V's).", "of_which_eV": {"zero-point": 0.0, "spin–orbit": -0.15}, "dissociation_energy_of_FeBr(CO)2⁺_into_these_in_ωB97M-V_eV": 2.22}, {"dissociative ionisation": "e⁻ + FeBr(CO)2 → Fe(CO)2 + Br⁺ + 2 e⁻", "eV": {"ωB97M-V": 15.37, "PBE0-D3(BJ)": 15.45, "r²SCAN-D4": 15.65, "B2GP-PLYP-D3(BJ)": 14.63, "CCSD(T)": 15.12}, "agreement": "They agree on its sign, and span 1.02 eV (7% of ωB97M-V's).", "of_which_eV": {"zero-point": -0.01, "spin–orbit": -0.2}, "dissociation_energy_of_FeBr(CO)2⁺_into_these_in_ωB97M-V_eV": 7.65}, {"dissociative attachment": "e⁻ + FeBr(CO)2 → Fe(CO)2⁻ + Br", "eV": {"ωB97M-V": 2.79, "PBE0-D3(BJ)": 2.67, "r²SCAN-D4": 2.61, "B2GP-PLYP-D3(BJ)": 2.81, "CCSD(T)": 2.6}, "agreement": "They agree on its sign, and span 0.21 eV (8% of ωB97M-V's).", "of_which_eV": {"zero-point": -0.02, "spin–orbit": -0.15}, "dissociation_energy_of_FeBr(CO)2⁻_into_these_in_ωB97M-V_eV": 4.65}, {"dissociative attachment": "e⁻ + FeBr(CO)2 → Fe(CO)2 + Br⁻", "eV": {"ωB97M-V": 0.43, "PBE0-D3(BJ)": 0.43, "r²SCAN-D4": 0.51, "B2GP-PLYP-D3(BJ)": -0.28, "CCSD(T)": 0.18}, "agreement": "They disagree on its sign, and span 0.79 eV (184% of ωB97M-V's).", "of_which_eV": {"zero-point": -0.01, "spin–orbit": 0.0}, "dissociation_energy_of_FeBr(CO)2⁻_into_these_in_ωB97M-V_eV": 2.28}, {"ion pair": "e⁻ + FeBr(CO)2 → Fe(CO)2⁺ + Br⁻ + e⁻", "eV": {"ωB97M-V": 6.71, "PBE0-D3(BJ)": 6.84, "r²SCAN-D4": 7.15, "B2GP-PLYP-D3(BJ)": 6.55, "CCSD(T)": 6.83}, "agreement": "They agree on its sign, and span 0.60 eV (9% of ωB97M-V's).", "of_which_eV": {"zero-point": 0.0, "spin–orbit": 0.0}}]}, {"parts": [{"species": "FeBr(CO)", "name": "bromo(carbonyl)iron", "spins": {"FeBr(CO)": "quartet", "FeBr(CO)⁺": "quintet", "FeBr(CO)⁻": "triplet"}, "in_ωB97M-V_eV": {"adiabatic ionisation energy": 8.02, "adiabatic electron affinity": 1.44}}, {"species": "CO", "name": "carbon monoxide", "spins": {"CO": "singlet", "CO⁺": "doublet"}, "in_ωB97M-V_eV": {"adiabatic ionisation energy": 14.21}, "notes": ["No form of CO⁻ was found that holds its electron and lies less than 1 eV above CO, in ωB97X-D3(BJ) and without zero-point energy."]}], "thresholds": [{"bond dissociation energy at 0 K": "FeBr(CO)2 → FeBr(CO) + CO", "eV": {"ωB97M-V": 0.75, "PBE0-D3(BJ)": 0.85, "r²SCAN-D4": 1.07, "B2GP-PLYP-D3(BJ)": 0.49, "CCSD(T)": 0.73}, "agreement": "They agree on its sign, and span 0.58 eV (77% of ωB97M-V's).", "of_which_eV": {"zero-point": -0.05, "spin–orbit": 0.0}}, {"dissociative ionisation": "e⁻ + FeBr(CO)2 → FeBr(CO)⁺ + CO + 2 e⁻", "eV": {"ωB97M-V": 8.77, "PBE0-D3(BJ)": 9.04, "r²SCAN-D4": 9.59, "B2GP-PLYP-D3(BJ)": 8.86, "CCSD(T)": 8.83}, "agreement": "They agree on its sign, and span 0.82 eV (9% of ωB97M-V's).", "of_which_eV": {"zero-point": -0.06, "spin–orbit": 0.0}, "dissociation_energy_of_FeBr(CO)2⁺_into_these_in_ωB97M-V_eV": 1.05}, {"dissociative ionisation": "e⁻ + FeBr(CO)2 → FeBr(CO) + CO⁺ + 2 e⁻", "eV": {"ωB97M-V": 14.97, "PBE0-D3(BJ)": 14.83, "r²SCAN-D4": 14.9, "B2GP-PLYP-D3(BJ)": 14.52, "CCSD(T)": 14.72}, "agreement": "They agree on its sign, and span 0.45 eV (3% of ωB97M-V's).", "of_which_eV": {"zero-point": -0.05, "spin–orbit": 0.0}, "dissociation_energy_of_FeBr(CO)2⁺_into_these_in_ωB97M-V_eV": 7.25}, {"dissociative attachment": "e⁻ + FeBr(CO)2 → FeBr(CO)⁻ + CO", "eV": {"ωB97M-V": -0.69, "PBE0-D3(BJ)": -0.53, "r²SCAN-D4": -0.42, "B2GP-PLYP-D3(BJ)": -0.53, "CCSD(T)": -0.97}, "agreement": "They agree on its sign, and span 0.55 eV (80% of ωB97M-V's).", "of_which_eV": {"zero-point": -0.05, "spin–orbit": 0.0}, "dissociation_energy_of_FeBr(CO)2⁻_into_these_in_ωB97M-V_eV": 1.17}, {"ion pair": "e⁻ + FeBr(CO)2 → FeBr(CO)⁻ + CO⁺ + e⁻", "eV": {"ωB97M-V": 13.53, "PBE0-D3(BJ)": 13.44, "r²SCAN-D4": 13.41, "B2GP-PLYP-D3(BJ)": 13.49, "CCSD(T)": 13.03}, "agreement": "They agree on its sign, and span 0.50 eV (4% of ωB97M-V's).", "of_which_eV": {"zero-point": -0.04, "spin–orbit": 0.0}}]}], "notes": ["In ωB97M-V the lowest dissociative ionisation here is e⁻ + FeBr(CO)2 → FeBr(CO)⁺ + CO + 2 e⁻, at 8.77 eV. It's the lowest in the other methods too.", "In ωB97M-V the lowest dissociative attachment here is e⁻ + FeBr(CO)2 → FeBr(CO)⁻ + CO, at -0.69 eV. It's the lowest in the other methods too."]}, "structures": [{"species": "FeBr(CO)2", "spin": "quartet", "⟨S²⟩_in_ωB97M-V": 3.82, "spins_relaxed": ["doublet", "quartet"], "electronic_energies_of_other_low_spins_over_this_one_eV": {"doublet": {"ωB97M-V": 0.43, "PBE0-D3(BJ)": 0.38, "r²SCAN-D4": -0.03, "B2GP-PLYP-D3(BJ)": -0.14}}, "starts_relaxed": {"by the learned potential": 34, "by DFT": 11}, "in_ωB97X-D3(BJ)": {"parts": [{"part": "Fe", "count": 1, "Hirshfeld_charge_e": 0.18, "Hirshfeld_spin": 2.91}, {"part": "Br", "count": 1, "distances_Å": {"Fe–Br": 2.305}, "Hirshfeld_charge_e": -0.31, "Hirshfeld_spin": 0.12}, {"part": "CO", "count": 2, "distances_Å": {"Fe–C": 1.945}, "Hirshfeld_charge_e": 0.06, "Hirshfeld_spin": -0.01}], "angles_degrees": {"Br–Fe–C": [124], "C–Fe–C": [112]}, "zero_point_energy_eV": 0.422, "harmonic_wavenumbers_cm⁻¹": "40 54 62 258 270 299 300 336 386 437 2141 2218", "atoms_Å": "Fe 0.000 0.000 0.000; Br 1.374 -1.306 -1.312; C -0.202 1.923 -0.203; O -0.270 3.038 -0.377; C -1.094 -0.694 1.453; O -1.702 -1.168 2.280"}}, {"species": "FeBr(CO)2⁺", "spin": "quintet", "⟨S²⟩_in_ωB97M-V": 6.02, "spins_relaxed": ["singlet", "triplet", "quintet"], "starts_relaxed": {"by the learned potential": 26, "by DFT": 9}, "in_ωB97X-D3(BJ)": {"parts": [{"part": "Fe", "count": 1, "Hirshfeld_charge_e": 0.51, "Hirshfeld_spin": 3.56}, {"part": "Br", "count": 1, "distances_Å": {"Fe–Br": 2.223}, "Hirshfeld_charge_e": -0.06, "Hirshfeld_spin": 0.32}, {"part": "CO", "count": 2, "distances_Å": {"Fe–C": 2.131}, "Hirshfeld_charge_e": 0.28, "Hirshfeld_spin": 0.06}], "angles_degrees": {"Br–Fe–C": [113], "C–Fe–C": [134]}, "zero_point_energy_eV": 0.427, "harmonic_wavenumbers_cm⁻¹": "40 51 66 229 258 280 292 301 303 378 2343 2350", "atoms_Å": "Fe 0.000 0.000 0.000; Br 1.168 -1.437 -1.230; C 0.207 2.017 -0.654; O 0.391 3.027 -1.087; C -1.087 -0.934 1.576; O -1.607 -1.530 2.360"}}, {"species": "FeBr(CO)2⁻", "spin": "triplet", "⟨S²⟩_in_ωB97M-V": 2.44, "spins_relaxed": ["singlet", "triplet", "quintet"], "starts_relaxed": {"by the learned potential": 54, "by DFT": 17}, "in_ωB97X-D3(BJ)": {"parts": [{"part": "Fe", "count": 1, "Hirshfeld_charge_e": -0.02, "Hirshfeld_spin": 2.4}, {"part": "Br", "count": 1, "distances_Å": {"Fe–Br": 2.391}, "Hirshfeld_charge_e": -0.45, "Hirshfeld_spin": 0.08}, {"part": "CO", "count": 2, "distances_Å": {"Fe–C": 1.805}, "Hirshfeld_charge_e": -0.27, "Hirshfeld_spin": -0.24}], "angles_degrees": {"Br–Fe–C": [133], "C–Fe–C": [95]}, "zero_point_energy_eV": 0.429, "harmonic_wavenumbers_cm⁻¹": "57 65 69 219 283 374 391 480 497 572 1899 2014", "atoms_Å": "Fe 0.000 0.000 0.000; Br 1.423 -1.354 -1.363; C -0.351 1.771 0.018; O -0.645 2.893 0.111; C -1.105 -0.384 1.375; O -1.841 -0.527 2.265"}}], "notes_on_the_results": {"doubts": ["ωB97M-V is 0.50 eV from CCSD(T) for e⁻ + FeBr(CO)2 → FeBr(CO)⁻ + CO⁺ + e⁻ (and over 0.35 eV for the adiabatic electron affinity), so the main value is unsure.", "The double hybrid lies 0.74 eV outside the other functionals' range for e⁻ + FeBr(CO)2 → Fe(CO)2 + Br⁺ + 2 e⁻ (and over 0.6 eV for 2 more thresholds). Either side may be wrong, as where one determinant describes a species badly.", "The methods disagree on the spin of FeBr(CO)2: the doublet is lower in r²SCAN-D4 and B2GP-PLYP-D3(BJ), by up to 0.14 eV. The relaxed FeBr(CO)2 is taken as the quartet in every method.", "In the reference determinant of B2GP-PLYP-D3(BJ), FeBr(CO)2 is a mixture of spins (⟨S²⟩ is 4.08, against 3.75 for a pure quartet), which makes B2GP-PLYP-D3(BJ) less sure.", "In ωB97M-V, FeBr(CO)2⁻ is a mixture of spins (⟨S²⟩ is 2.44, against 2.00 for a pure triplet), and no energy is corrected for that.", "In the reference determinant of CCSD(T), Fe(CO)2 is a mixture of spins (⟨S²⟩ is 2.26, against 2.00 for a pure triplet), which makes CCSD(T) and B2GP-PLYP-D3(BJ) less sure.", "The methods disagree on the spin of Fe(CO)2⁻: the quartet is lower in r²SCAN-D4, by up to 0.31 eV. The relaxed Fe(CO)2⁻ is taken as the doublet in every method.", "In ωB97M-V, Fe(CO)2⁻ is a mixture of spins (⟨S²⟩ is 2.08, against 0.75 for a pure doublet), and no energy is corrected for that.", "In ωB97M-V, FeBr(CO)⁻ is a mixture of spins (⟨S²⟩ is 2.44, against 2.00 for a pure triplet), and no energy is corrected for that.", "In ωB97M-V, FeBr(CO)2⁻ at the neutral's structure is a mixture of spins (⟨S²⟩ is 2.69, against 2.00 for a pure triplet), and no energy is corrected for that.", "In the reference determinant of B2GP-PLYP-D3(BJ), FeBr(CO)2 at the anion's structure is a mixture of spins (⟨S²⟩ is 4.08, against 3.75 for a pure quartet), which makes B2GP-PLYP-D3(BJ) less sure."]}, "run_times": ["search over shapes, conformers and spins, with the learned potential OrbMol-v2, 2 runs (4 to 6 atoms): 28 to 31 s each on 4 vCPUs (AMD EPYC).", "ωB97X-D3(BJ) relaxations of a neutral species, with its vibrations, and its single points in four functionals and with spin–orbit coupling, and its ions at that structure, its Hartree–Fock orbitals and its dipole in small fields, in PySCF, 5 runs (1 to 6 atoms): 18 to 3,037 s each on 4 vCPUs (AMD EPYC).", "CCSD(T) in a quadruple-zeta basis, in PySCF, 18 runs (4 to 6 atoms): 189 to 2,555 s each on 16 vCPUs (AMD EPYC, Intel Xeon).", "search over the ions' shapes, conformers and spins, with the learned potential OrbMol-v2, 3 runs (4 to 6 atoms): 21 to 39 s each on 4 vCPUs (AMD EPYC).", "ωB97X-D3(BJ) relaxations of a cation, with its vibrations, and its single points in four functionals and with spin–orbit coupling, in PySCF, 5 runs (1 to 6 atoms): 17 to 1,620 s each on 4 vCPUs (AMD EPYC, Intel Xeon).", "ωB97X-D3(BJ) relaxations of an anion, with its vibrations, and its single points in four functionals and with spin–orbit coupling, in PySCF, 4 runs (1 to 6 atoms): 22 to 2,853 s each on 4 vCPUs (AMD EPYC).", "CCSD(T) in a quadruple-zeta basis, in PySCF, 5 runs (1 to 2 atoms): 7 to 16 s each on 4 vCPUs (AMD EPYC).", "ωB97X-D3(BJ) relaxations of an anion, in PySCF (2 atoms): 14 s on 4 vCPUs (AMD EPYC)."]}